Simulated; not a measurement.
{"formula": "Li2MnN2", "space_group": "P-3m1", "property": "Bader charges", "method": {"name": "r²SCAN, with Bader's analysis of the density", "program": "our DFT code", "known_error": "In our tests on over 100 crystals, our DFT code's and VASP's mean charges of an element differed by 0.01 e in the median, and by about 0.3 e at most, in perchlorates, where our DFT code's match a calculation with all the electrons."}, "notes": ["A Bader charge is not an oxidation state: in a salt it's usually smaller, and in an alloy it also counts how the atoms share the space.", "Our own script averages the atoms' charges, and gives any maximum of the density on a bond between two like atoms of a non-metal or metalloid to those atoms.", "The remaining notes are on the crystal's structure and ground state.", "r²SCAN can choose the wrong magnetic order, or give one to a crystal that really has none."], "caution": "The crystal's structure or ground state is in some doubt; see the notes after the results.", "structure": {"cell": {"a": 2.987, "c": 5.325}, "sites": [["Li", "2d", "1/3", "2/3", 0.3599], ["Mn", "1a", 0, 0, 0], ["N", "2d", "1/3", "2/3", 0.7961]], "relaxed_in": "r²SCAN", "starting_structure": "a calculated one from the Materials Project"}, "values": {"mean_charges_e": {"Li": 0.85, "Mn": 1.64, "N": -1.67}, "mean_basin_volumes_Å3": {"Li": 2.8, "Mn": 7.5, "N": 14.1}}, "ground_state": {"method": "r²SCAN", "program": "our DFT code", "energy_above_hull_meV_per_atom": 0, "magnetic_order": "antiferromagnetic"}, "notes_on_the_results": {"notes": ["The remaining notes are on the crystal's structure and ground state.", "A non-collinear magnetic order, of which none was calculated, is likely to be lower.", "In its magnetic order, a distortion shifts atoms by up to 0.01 Å, which is averaged out in the structure that is given.", "Without a U, the gap in r²SCAN of a compound with moments on an open d shell can be several times too narrow."]}, "run_times": {"this_property": ["Our DFT code, r²SCAN single point with Bader charges (20 atoms, 384 k-points, spin-polarised): 49 s on 16 vCPUs (Intel Xeon)."]}}